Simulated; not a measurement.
{"formula": "BaSrBiSbO6", "space_group": "P-1", "property": "band gap", "method": {"name": "HSE06, without phonons or spin–orbit coupling, but for the values that name the coupling", "program": "dft", "known_error": "In our tests on 56 compounds of Tl, Pb or Bi, HSE06 without spin–orbit coupling missed the measured gap by 0.5 eV on average, and was usually too wide."}, "notes": ["The change that spin–orbit coupling makes to the gap is from HSE06 made self-consistent with it.", "In our tests on 16 gaps under 4 eV, HSE06 with the coupling was 0.2 eV narrower than measured on average, and it can be 1 eV narrower in an ionic crystal.", "Coordinates of k are in the reciprocal axes of the conventional cell."], "values": {"band_gap_eV": 2.91, "gap_type": "indirect", "valence_top_at": "zone-boundary point k = (0.5, 0.5, 0)", "conduction_bottom_at": "zone-boundary point k = (0.5, 0, 0.5)", "least_direct_gap_eV": 3.88, "least_direct_gap_at": "zone-boundary point k = (0, 0.5, 0.5)", "band_gap_with_spin_orbit_eV": 2.56, "least_direct_gap_with_spin_orbit_eV": 3.11}, "structure": {"cell": {"a": 5.999, "b": 6.007, "c": 8.468, "alpha": 89.58, "beta": 89.41, "gamma": 89.85}, "sites": [["Ba", "2i", 0.0041, 0.5198, 0.2505], ["Sr", "2i", 0.4905, 0.0302, 0.2476], ["Bi", "1a", 0, 0, 0], ["Bi", "1h", 0.5, 0.5, 0.5], ["Sb", "1b", 0, 0, 0.5], ["Sb", "1e", 0.5, 0.5, 0], ["O", "2i", 0.0861, 0.9965, 0.7289], ["O", "2i", 0.2075, 0.2542, 0.462], ["O", "2i", 0.2378, 0.299, 0.0275], ["O", "2i", 0.2557, 0.7955, 0.4502], ["O", "2i", 0.3098, 0.7691, 0.0454], ["O", "2i", 0.439, 0.5389, 0.77]], "relaxed_in": "r²SCAN", "starting_structure": "a calculated one from the Alexandria database"}, "ground_state": {"method": "r²SCAN", "program": "dft", "energy_above_hull_meV_per_atom": 19, "band_gap_eV": 2.35, "band_gap_with_spin_orbit_eV": 2.03, "magnetic_order": "none"}, "run_times": {"this_property": ["HSE06 single point with band energies, 2 runs (20 atoms): 21 s (18 k-points, bands at 3 k-points) and 61 s (32 k-points, bands at 2 k-points) on 16 vCPUs (AMD EPYC).", "HSE06+SOC single point with band energies (20 atoms, 18 k-points, bands at 3 k-points): 71 s on 32 vCPUs (AMD EPYC).", "Together these used 60 vCPU-minutes."]}}